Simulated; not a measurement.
{"formula": "Ba3Zn2P4", "space_group": "C2/m", "property": "lattice thermal conductivity", "of": {"temperature_K": 600}, "method": {"name": "the phonons' Boltzmann equation with three-phonon, four-phonon and isotope scattering but none by electrons, and wave-like tunnelling between branches, on forces from r²SCAN+rVV10", "program": "The DFT code, phono3py 4.13 and FourPhonon 1.3, with our own scripts for the force constants", "known_error": "In our test of r²SCAN near 300 K on 7 crystals with such strongly damped phonons, it was typically a factor of 1.4 from the measured value, and mostly too low. None of those was a metal or a magnet, or held hydrogen."}, "notes": ["The crystal is taken as perfectly ordered, and any mixing of its elements on one kind of site, as in a solid solution, would usually lower the conductivity, and greatly if their masses differ widely.", "The conductivity is a mean over directions, for the perfect lattice as it is at 0 K, whether or not that survives to this temperature.", "The force constants were fitted to the forces in 158 randomly displaced supercells, without the long-range forces of Born charges, which need a gap.", "The strongest bonds set the cubic forces' share, which says little of a loosely held atom.", "The carriers' medians are weighted by the heat that each mode carries, and that of the free path needn't be the product of the other two. These medians follow whichever modes still carry the heat, so more scattering can raise them.", "Branches are counted from the lowest at each wavevector.", "The phonons' mesh has 1,350 wavevectors, and a listed mode's share of the heat is that of all its equivalent wavevectors together. The modes nearest Γ also stand for the longer waves that the mesh misses, so their shares, and those of the lowest frequencies, depend on the mesh.", "Tunnelling between branches is in the conductivity, and is left out of the shares of the heat and of the medians.", "An element's sites are numbered in the order in which the structure lists them.", "The heat capacity and the diffusivity too are the vibrations' alone.", "The supercells' electrons are smeared by 0.2 eV, which weakens any anomaly that comes from the Fermi surface.", "Wavevectors q are in the reciprocal axes of the conventional cell."], "caution": "Some of these results are doubtful; see the notes after them.", "values": {"conductivity_W_per_m_K": 1.2, "conductivity_by_axis_W_per_m_K": {"a": 1.1, "b": 1.4, "c": 1.0}, "principal_conductivities_W_per_m_K": [0.98, 1.2, 1.4], "isotopically_pure_conductivity_W_per_m_K": 1.2, "conductivity_in_100_nm_grains_W_per_m_K": 0.95, "conductivity_by_axis_within_one_100_nm_grain_W_per_m_K": {"a": 0.86, "b": 1.1, "c": 0.79}, "frequency_below_which_heat_is_carried_in_100_nm_grains_cm-1": {"50%": 47, "90%": 117}, "percent_of_heat_by_the_lowest_three_branches_in_100_nm_grains": 73, "lattice_thermal_diffusivity_mm2_per_s": 0.73, "isochoric_heat_capacity_MJ_per_m3_K": 1.6, "heat_carriers": {"median_free_path_nm": 16, "median_speed_km_per_s": 2.3, "median_lifetime_ps": 6.2, "percent_of_heat_capacity_that_carries_half_the_heat": 0.77}, "frequency_below_which_heat_is_carried_cm-1": {"50%": 42, "90%": 99}, "percent_of_heat_by_frequency_cm-1": {"0 to 20": 13, "20 to 40": 34, "40 to 60": 26, "60 to 80": 10, "80 to 100": 6, "100 to 120": 2, "120 to 140": 3, "140 to 160": 1, "over 160": 4}, "percent_of_heat_by_branch": {"1": 25, "2": 25, "3": 28, "4": 3, "5": 3, "6": 2, "7 to 27": 14}, "modes_that_carry_the_most_heat": [{"branch": 3, "at": "q = (1/5, 1/15, 0)", "equivalent_wavevectors": 4, "frequency_cm-1": 30, "speed_km_per_s": 4.4, "lifetime_ps": 15, "percent_of_heat": 2.3}, {"branch": 3, "at": "q = (0, 1/15, 0)", "equivalent_wavevectors": 2, "frequency_cm-1": 21, "speed_km_per_s": 4.1, "lifetime_ps": 25, "percent_of_heat": 2.1}, {"branch": 3, "at": "q = (0, 0, 1/9)", "equivalent_wavevectors": 2, "frequency_cm-1": 25, "speed_km_per_s": 4.2, "lifetime_ps": 23, "percent_of_heat": 2.0}, {"branch": 3, "at": "q = (1/5, 0, −1/9)", "equivalent_wavevectors": 2, "frequency_cm-1": 24, "speed_km_per_s": 4.0, "lifetime_ps": 23, "percent_of_heat": 1.9}, {"branch": 3, "at": "q = (1/5, 0, 0)", "equivalent_wavevectors": 2, "frequency_cm-1": 20, "speed_km_per_s": 4.5, "lifetime_ps": 20, "percent_of_heat": 1.6}, {"branch": 3, "at": "q = (0, 1/15, 1/9)", "equivalent_wavevectors": 4, "frequency_cm-1": 35, "speed_km_per_s": 4.3, "lifetime_ps": 9.8, "percent_of_heat": 1.5}, {"branch": 3, "at": "q = (1/5, 1/15, −1/9)", "equivalent_wavevectors": 4, "frequency_cm-1": 31, "speed_km_per_s": 3.9, "lifetime_ps": 12, "percent_of_heat": 1.5}, {"branch": 2, "at": "q = (1/5, 0, −1/9)", "equivalent_wavevectors": 2, "frequency_cm-1": 16, "speed_km_per_s": 2.8, "lifetime_ps": 37, "percent_of_heat": 1.4}], "heat_capacity_weighted_anharmonic_linewidth_percent_of_frequency": 6.0, "cubic_forces_at_classical_thermal_displacements_percent_of_harmonic": 29, "four_phonon_percent_of_heat_carrying_phonons_scattering": 11, "tunnelling_percent_of_conductivity": 12}, "structure": {"cell": {"a": 16.504, "b": 4.348, "c": 6.996, "beta": 113.8}, "sites": [["Ba", "2a", 0, 0, 0], ["Ba", "4i", 0.1446, 0, 0.5783], ["Zn", "4i", 0.3299, 0, 0.0416], ["P", "4i", 0.2059, 0, 0.1545], ["P", "4i", 0.4874, 0, 0.3303]], "relaxed_in": "r²SCAN+rVV10", "starting_structure": "a calculated one, made by putting other elements into a structure from the Materials Project or the Crystallography Open Database and relaxing it with the learned potential PET-OMat"}, "ground_state": {"method": "r²SCAN+rVV10", "program": "dft", "energy_above_hull_meV_per_atom": 8, "magnetic_order": "none"}, "notes_on_the_results": {"notes": ["The direction of the lowest principal value lies 18° from c.", "In r²SCAN+rVV10 the crystal has no gap, or one of under 0.1 eV. Heat that electrons carry, which is most of a good metal's, is left out, and so is their scattering of phonons. In our test, InAs, InSb and black phosphorus, whose calculated gaps are under 0.1 eV, came within 13% of their measured conductivities. Cu, TiC and θ-TaN came within 15% of the lattice's part in published calculations that have that scattering, but W was 4 times as high. Al was about 2 to 3.5 times as high as published even without it. TiN, HfN, TaC and NbC, which were checked for their high values, were 4 to 9 times as high as published lattice parts.", "The conductivity would be 12% higher without four-phonon scattering, and 1% lower in the relaxation-time approximation.", "Our own correction for the longest sound waves, which phono3py's mesh samples poorly, gives 11% of the conductivity.", "The grains' walls are taken to scatter every phonon. The conductivity in grains includes 0.14 W/(m K) of tunnelling, which was calculated again with the walls' scattering added to the modes' widths. The values by axis within one grain include tunnelling.", "Tunnelling isn't calculated again for the mean values without four-phonon scattering and with one isotope of each element, but is held at 0.14 W/(m K).", "By the fitted force constants, the lowest optical mode at Γ is 56 cm⁻¹, moving the atoms mostly along b, with 95% of its kinetic energy on Ba (78% on Ba1 and 16% on Ba2); and the lowest mode of the waves that double the cell, at q = (1, 0, 1/2), is 43 cm⁻¹, moving the atoms mostly along b, with 55% of its kinetic energy on Ba (55% on Ba2), 27% on Zn and 18% on P (11% on P1). A mode can be low because its atoms are heavy, so these shares needn't show which atom is held most loosely.", "At 600 K its phonons are strongly damped. Heat then also shifts their frequencies, which is left out, and can change the value by a third or more.", "A separate calculation of its harmonic spectrum, by frozen waves, found no imaginary mode at its own wavevectors.", "The remaining notes are on the crystal's structure and ground state.", "The ground state's bands, in r²SCAN+rVV10, touch or overlap only slightly, and that functional can close a real gap."]}, "run_times": {"this_property": ["Drawing of randomly displaced supercells: 1 s on 4 vCPUs (AMD EPYC).", "r²SCAN+rVV10 single point, 162 runs: from 8 s (27 atoms, 24 k-points) to 41 s (45 atoms, 40 k-points) on 16 vCPUs, summing to 43 min.", "phono3py and FourPhonon, phonon Boltzmann transport with three-phonon scattering and randomly sampled four-phonon processes, after a fit of force constants to given forces (9 atoms, 1,350 three-phonon q-points): 4.3 min on 16 vCPUs (AMD EPYC).", "Together these used 13 vCPU-hours."]}}